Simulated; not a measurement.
{"formula": "HfAu5", "space_group": "Cmmm", "property": "orbital make-up of the electronic states", "method": {"name": "r²SCAN, with Löwdin's projections of the states", "program": "our DFT code", "known_error": "In our tests on 61 crystals, our DFT code and VASP agreed within 0.05 eV on a centre and 1 point on a share nine times in ten, but another choice of orbitals often changes a share by 10 to 60% of itself, and typically moves a centre by 0.1 eV, or by 0.3 for an early metal's d and 0.7 for a metal's p."}, "notes": ["Our DFT code projects the states on free atoms' orbitals, made orthogonal by Löwdin's method, and our own script averages over energy, so counts and shares are approximate.", "A shell's centre is the mean energy of the middle 80% of its filled states, over all its element's atoms, and its marks are the means around their 10% and 90% points. Its count includes its share of the bonds, so a formally empty shell has one too.", "Energies are from the Fermi level, and states are counted down to −12 eV, or −17 for Hf 5d. A shell may have gaps between its marks, so its centre is a mean and needn't be a level. Weight in a distant band can pull a mark far out, and the centre too.", "Densities of states are of both spins, and are converged to about 5%, except beside narrow peaks and in dips. Those at the Fermi level are averaged over about 0.1 eV, so beside a steep edge they take in its tail.", "The rest of the states lies in shells that aren't named, such as most elements' outer s, or in no orbital, as between the atoms. Most metals' empty p shells aren't projected on, so their neighbours' counts and shares take in part of that weight.", "These states are calculated without spin–orbit coupling, which would split Au 5d and Hf 5d."], "structure": {"cell": {"a": 4.388, "b": 12.045, "c": 4.096}, "sites": [["Hf", "2a", 0, 0, 0], ["Au", "2c", 0.5, 0, 0.5], ["Au", "4i", 0, 0.337, 0], ["Au", "4j", 0, 0.164, 0.5]], "relaxed_in": "r²SCAN", "starting_structure": "a calculated one from the Alexandria database"}, "values": {"filled_shells": {"Hf 5d": {"electrons_per_atom": 3.0, "centre_eV": -3.56, "lower_mark_eV": -6.9, "upper_mark_eV": -0.3}, "Au 5d": {"electrons_per_atom": 9.7, "centre_eV": -4.83, "lower_mark_eV": -6.7, "upper_mark_eV": -3.0}}, "states_at_the_fermi_level_per_eV_per_atom": 0.41, "mean_states_per_eV_per_atom_in_ranges_from_the_fermi_level": {"−1.5 to 0 eV": 0.38, "−0.3 to 0 eV": 0.39, "0 to 0.3 eV": 0.43, "0 to 1.5 eV": 0.48}, "shares_at_the_fermi_level_percent": {"Hf 5d": 43, "Au 5d": 22, "the rest": 35}, "states_at_the_fermi_level_per_eV_per_atom_of_its_element": {"Hf 5d": 1.05, "Au 5d": 0.11}}, "ground_state": {"method": "r²SCAN", "program": "our DFT code", "energy_above_hull_meV_per_atom": 92, "magnetic_order": "none"}, "notes_on_the_results": {"notes": ["Within 1.5 eV of the Fermi level the density of states, per eV and atom and averaged over about 0.1 eV, is highest (0.56) at −0.85 eV. Within 1.5 eV of the Fermi level it is lowest (0.23) at −1.30 eV.", "The remaining notes are on the crystal's structure and ground state.", "Another structure of this formula, one from Alexandria in space group C2/m, lies 28 meV per atom below the crystal."]}, "run_times": {"this_property": ["Our DFT code, r²SCAN single point with density of states (6 atoms, 9×9×9 k-mesh, 16×16×16 k-mesh for the density of states): 35 s on 16 vCPUs (Intel Xeon)."]}}